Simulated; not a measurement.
{"formula": "CaSe", "space_group": "Fm-3m", "property": "the elastic constants, and the bulk, shear and Young's moduli", "method": {"name": "small strains, starting from the crystal as relaxed in SCAN", "program": "VASP 6.6.1", "run_in": "SCAN", "as_run": ["VASP strained the relaxed crystal, in SCAN."], "in_general": "The cell is strained slightly along each independent direction, its atoms are relaxed, and the elastic constants are read from the stresses, in the ground state's own method and magnetic order. The moduli are Hill's means for a dense polycrystal at 0 K. They say how a perfect crystal gives at first, and nothing of when it yields or breaks. Our DFT code, VASP or ABINIT gives the forces and stresses, and our own scripts fit the constants to them. Outside our DFT code they also relax the atoms, and they correct VASP's stress for its cutoff."}, "notes": ["VASP strained the relaxed crystal, in SCAN."], "structure": {"cell": {"a": 5.922}, "sites": [["Ca", "4a", 0, 0, 0], ["Se", "4b", 0.5, 0.5, 0.5]], "relaxed_in": "SCAN", "starting_structure": "a measured one from the Crystallography Open Database"}, "values": {"bulk_modulus_in_GPa": 53, "shear_modulus_in_GPa": 36, "Young's_modulus_in_GPa": 89}, "notes_on_the_results": {"notes": ["Elastic constants in GPa (atoms relaxed under strains of about 1%): C₁₁ = 118, C₁₂ = 20.1, C₄₄ = 29.8.", "A polycrystal, by Hill's mean: bulk modulus 52.7 GPa, shear modulus 36.4 GPa, Young's modulus 88.7 GPa, Poisson's ratio 0.22."]}, "run_times": {"this_calculation": ["The learned potential PET-OMat, finite-difference Hessian to precondition DFT's relaxation, 2 runs (2 atoms): 1 s each on 4 vCPUs (AMD EPYC).", "VASP, SCAN relaxation in a fixed cell for the elastic constants, 2 runs (2 atoms, 7×7×7 k-mesh, 1 step): 34 to 36 s each on 4 vCPUs (AMD EPYC).", "Together these used 4.8 vCPU-minutes."]}}